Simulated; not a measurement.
{"formula": "Bi2MnTe4", "space_group": "R-3m", "property": "the electronic and static permittivities, Born charges and optical vibrations at Γ", "method": {"name": "the dielectric response, starting from the crystal as relaxed in r²SCAN", "program": "our DFT code", "in_general": "Perturbation theory gives the electronic permittivity and, except in most magnets, the Born charges. Where it can't take the ground state's functional, another stands in. Harmonic vibrations give the ions' part. Against measurements, r²SCAN's electronic permittivity was typically 5% off (HSE06's 2%), at worst 31% high or 66% low, and the top frequency 3%. Across 120 crystals, r²SCAN's static permittivity was typically 4% off below 20, and 21% above. Our DFT code gives the electrons' response and force constants. A repeat uses VASP. Our own scripts take slopes where runs give only forces or Berry phases, impose symmetry and sum rules, find the modes, and apply Gonze and Lee's formulas."}, "caution": "Some of these results are doubtful; see the notes after them.", "structure": {"cell": {"a": 4.337, "c": 42.743}, "sites": [["Bi", "6c", 0, 0, 0.42], ["Mn", "3a", 0, 0, 0], ["Te", "6c", 0, 0, 0.1271], ["Te", "6c", 0, 0, 0.2969]], "relaxed_in": "r²SCAN", "starting_structure": "a measured one from the Crystallography Open Database"}, "values": {"electronic_permittivity": null, "static_permittivity": null, "refractive_index": null, "birefringence": null, "lowest_optical_vibration_at_Γ_in_cm⁻¹": null, "highest_vibration_at_Γ_without_the_longitudinal_shift_in_cm⁻¹": null, "highest_vibration_at_Γ_with_the_longitudinal_shift_in_cm⁻¹": null}, "notes_on_the_results": {"notes": ["Our DFT code calculated the vibrations at Γ and the Born charges in r²SCAN, from the forces and the Berry phases with atoms moved, for the relaxed crystal, in its magnetic order. Perturbation theory here doesn't take that functional with spin, so the electronic permittivity is PBEsol+U's, on the same structure. HSE06 gave no electronic permittivity. The response to a field didn't converge with the k-points of our usual mesh, and no finer one was run. So PBEsol stood in, with a U of 3.9 eV on Mn. In our tests PBEsol+U's value was 8 to 34% above HSE06's in seven magnets, so it doesn't compare well with another crystal's in HSE06.", "This tool's values are printed only as calculated, and are too unsure to count as results. The response to a field didn't converge with the k-points of our usual mesh, and a run on a finer one gave no result. Our DFT code puts the error of ε∞ at 4.7.", "Electronic permittivity ε∞, with the ions held: 21.33 in the plane of a and b and 14.65 along c, with a mean of 19.10. Well below the gap and above the vibrations, the mean gives a refractive index of 4.371, and the birefringence is 0.790, with the lower index for a field along c.", "Born charges in e, as means over directions: Bi +4.88 (principal values +2.29, +6.17 and +6.17), Mn +3.38 (principal values +2.43, +3.85 and +3.85), Te1 −2.73 (principal values −3.71, −3.71 and −0.78), Te2 −3.83 (principal values −4.39, −4.39 and −2.73).", "Static permittivity, with the ions free and the cell held: 68.2 in the plane of a and b and 18.7 along c, with a mean of 51.7. Of the 32.6 that the ions add to the mean, 18.2 comes from the vibration at 52 cm⁻¹ (kinetic energy 55% Te and 38% Bi) and 12.2 from that at 91 cm⁻¹ (55% Te, 31% Mn and 13% Bi). The polar vibrations' mean frequency, weighted by what each adds and taken over inverse squares, is 63 cm⁻¹.", "Optical vibrations at Γ, without the longitudinal shift, in cm⁻¹: 26 (×2), 44, 52* (×2), 64 (×2), 85*, 91* (×2), 107 (×2), 118, 123* (×2), 137*, 151, 155*. Those marked * are infrared-active. The lowest one's kinetic energy is 63% Bi and 37% Te, and the highest one's 50% Mn, 27% Te and 23% Bi. With the field that a long polar wave brings, the highest frequency in any direction is 157 cm⁻¹, and that vibration's kinetic energy is 74% Mn and 19% Te.", "For comparison, the crystal was relaxed again and calculated wholly in PBEsol, with a U of 3.9 eV on Mn. Its volume there is 6.0% smaller. That gives a mean electronic permittivity of 25.17 and a static one of 58.1, with the lowest vibration at 31 cm⁻¹."], "on_the_method": {"caveats": ["This tool's values are printed only as calculated, and are too unsure to count as results.", "Our DFT code calculated the vibrations at Γ and the Born charges in r²SCAN, from the forces and the Berry phases with atoms moved, for the relaxed crystal, in its magnetic order. Perturbation theory here doesn't take that functional with spin, so the electronic permittivity is PBEsol+U's, on the same structure. HSE06 gave no electronic permittivity. The response to a field didn't converge with the k-points of our usual mesh, and no finer one was run. So PBEsol stood in, with a U of 3.9 eV on Mn. In our tests PBEsol+U's value was 8 to 34% above HSE06's in seven magnets, so it doesn't compare well with another crystal's in HSE06."]}}, "run_times": {"this_calculation": ["Our DFT code, r²SCAN finite-difference Γ-point phonons with their ground state (14 atoms, 49 k-points, spin-polarised): 4.3 min on 16 vCPUs (AMD EPYC).", "Our DFT code, r²SCAN single point with Berry-phase polarisation, 8 runs (14 atoms, 9×9×9 k-mesh, spin-polarised): 7.7 to 21 min each on 32 vCPUs, summing to 99 min.", "Our DFT code, HSE06 single point (14 atoms, 25 k-points, spin-polarised): 3.5 min on 16 vCPUs (AMD EPYC).", "Our DFT code, HSE06 DFPT permittivity and Born charges with their ground state (14 atoms, 25 k-points, spin-polarised): 48 min on 32 vCPUs (AMD EPYC).", "Our DFT code, PBEsol+U single point, 2 runs (14 atoms, spin-polarised): 34 s (49 k-points) and 43 s (100 k-points) on 4 vCPUs (Intel Xeon).", "Our DFT code, PBEsol+U single point (14 atoms, 200 k-points, spin-polarised): 12 s on 16 vCPUs (AMD EPYC).", "Our DFT code, PBEsol+U single point with band energies, 4 runs (14 atoms, 100 k-points, spin-polarised): from 19 s to 23 s (both of those: bands at 58 k-points) on 16 vCPUs (AMD EPYC), summing to 83 s.", "Our DFT code, PBEsol+U single point with band energies (14 atoms, 100 k-points, bands at 6 k-points, spin-polarised): 23 s on 4 vCPUs (AMD EPYC).", "Our DFT code, PBEsol+U DFPT permittivity and Born charges with their ground state (14 atoms, 49 k-points, 216-point k-mesh for the field's response in a reduced basis, spin-polarised): 15 min on 32 vCPUs (AMD EPYC).", "Our DFT code, PBEsol+U DFPT permittivity and Born charges with their ground state, out of memory (14 atoms, 256 k-points, spin-polarised): 44 min on 32 vCPUs (AMD EPYC).", "Our DFT code, PBEsol+U relaxation, 2 runs (14 atoms, spin-polarised): 18 s (100 k-points, 3 steps) and 23 s (49 k-points, 7 steps) on 16 vCPUs (AMD EPYC).", "Our DFT code, PBEsol+U DFPT Γ-point phonons, permittivity and Born charges with their ground state (14 atoms, 100 k-points, spin-polarised): 44 min on 32 vCPUs (AMD EPYC).", "Together these used 136 vCPU-hours."]}}